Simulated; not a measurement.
{"formula": "Ni2GaSe3", "space_group": "Cc", "property": "altermagnetism and spin splitting", "method": {"name": "r²SCAN", "program": "The DFT code and BoltzTraP2 26.3.1", "known_error": "Its classing of a given order agreed with a second analysis for all 137 antiferromagnets in our tests, and r²SCAN overstated the largest splitting by 40% in the one metal that we set against photoemission (Yang et al., arXiv:2405.12575)."}, "notes": ["The remaining notes are on the crystal's structure and ground state.", "r²SCAN can give a metal moments that are too large, or that the real one lacks, and can choose the wrong order."], "caution": "The crystal's structure or ground state is in some doubt; see the notes after the results.", "values": {"is_altermagnet": true, "largest_spin_moment_within_a_sphere_μB": 1.06, "wave_type": "d", "mean_splitting_in_the_top_1_eV_of_filled_states_eV": 0.053, "mean_splitting_in_the_bottom_1_eV_of_empty_states_eV": 0.031, "largest_splitting_in_those_filled_states_eV": 0.332, "largest_spin_polarisation_of_a_current_percent": 43, "is_clearly_below_other_sorts_of_order": null, "best_other_order_less_best_altermagnet_meV_per_magnetic_atom": 7.2}, "structure": {"cell": {"a": 6.793, "b": 11.658, "c": 6.746, "beta": 110.59}, "sites": [["Ni", "4a", 0.0227, 0.084, 0.039], ["Ni", "4a", 0, 0.2399, 0.5], ["Ga", "4a", 0.0285, 0.4141, 0.0211], ["Se", "4a", 0.3953, 0.0892, 0.1315], ["Se", "4a", 0.3744, 0.2507, 0.6271], ["Se", "4a", 0.4069, 0.418, 0.165]], "relaxed_in": "r²SCAN", "starting_structure": "a calculated one from the Open Quantum Materials Database"}, "ground_state": {"method": "r²SCAN", "program": "dft", "energy_above_hull_meV_per_atom": 86, "magnetic_order": "antiferromagnetic"}, "notes_on_the_results": {"notes": ["In the calculated order, spins are opposed in all of the Ni1–Ni2 pairs at 3.65 Å and in none at 3.78 Å. An element's sites are numbered as they come in the structure. The real crystal's pattern can be another.", "It is an altermagnet, of d-wave type. No translation or inversion takes one spin's atoms to the other's, but a glide reflection does. So the two spins' bands are split, with a sign that changes across two surfaces through Γ. Of the orders that were searched, the best that isn't an altermagnet lies 11 meV per Ni higher. That compares the best order of each sort on the structure and k-points of the search's rougher runs, and so leaves out what each gains by relaxing. An order that alternates from cell to cell is no altermagnet. For each of the 5 distinct ways to double the cell, the one that is most like this order was also run, with no atom moved from this order's own relaxed structure. The lowest of those, which alternates across the (1 1 −1) planes, lies 7.2 meV per Ni higher. The energy that is given for the best other order counts the lowest of the doubled cells too.", "The splittings leave out spin–orbit coupling, and are between each band and the same band of the other spin at its k-point. A mean splitting is over a mesh of 251 k-points that is skewed to keep off the planes where symmetry allows no splitting. The largest splitting found in the top 1 eV of the filled states is 0.33 eV, between −0.43 and −0.10 eV from the Fermi level, at a point near k = (0.41, 0.44, −0.29). Bands are paired in order of energy, which understates a splitting where they cross. By BoltzTraP2, at 300 K and with one relaxation time for both spins, a current is polarised by up to 43%, one way along [1 1 1] and the other way along [1 −1 1]. Here k is in the reciprocal axes of the conventional cell.", "The remaining notes are on the crystal's structure and ground state.", "The ground state's bands, in r²SCAN, touch or overlap only slightly, and that functional can close a real gap."]}, "run_times": {"this_property": ["r²SCAN single point with band energies (12 atoms, 360 k-points, bands at 125 k-points, spin-polarised): 2.1 min on 16 vCPUs (AMD EPYC).", "BoltzTraP2, band interpolation and Boltzmann transport for one spin (12 atoms, 6 bands, 434 irreducible k-points): 5 s on 16 vCPUs (AMD EPYC).", "r²SCAN single point, 6 runs (spin-polarised): from 58 s to 1.7 min (both of those: 24 atoms, 96 k-points) on 16 vCPUs (AMD EPYC), summing to 8.1 min.", "Together these used 2.8 vCPU-hours."]}}